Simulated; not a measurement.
{"formula": "Mg3HgS4", "space_group": "Pmn2_1", "property": "orbital make-up of the electronic states", "method": {"name": "r²SCAN, with Löwdin's projections of the states", "program": "our DFT code", "known_error": "In our tests on 61 crystals, our DFT code and VASP agreed within 0.05 eV on a centre and 1 point on a share nine times in ten, but another choice of orbitals often changes a share by 10 to 60% of itself, and typically moves a centre by 0.1 eV, or by 0.3 for an early metal's d and 0.7 for a metal's p."}, "notes": ["Our DFT code projects the states on free atoms' orbitals, made orthogonal by Löwdin's method, and our own script averages over energy, so counts and shares are approximate.", "A shell's centre is the mean energy of the middle 80% of its filled states, over all its element's atoms, and its marks are the means around their 10% and 90% points. Its count includes its share of the bonds, so a formally empty shell has one too.", "Energies are from the valence-band top, and states are counted down to −17 eV. A shell may have gaps between its marks, so its centre is a mean and needn't be a level. Weight in a distant band can pull a mark far out, and the centre too.", "The shares of the highest filled and the lowest empty state are means over any states that are degenerate with them. Those within 0.3 eV can differ, since a flatter band nearby can outweigh that state.", "These states are calculated without spin–orbit coupling, which would split Hg 5d.", "The remaining notes are on the crystal's structure and ground state.", "The gap in r²SCAN is typically 20 to 30% too narrow, by our tests."], "caution": "Some of these results are doubtful; see the notes after them.", "values": {"filled_shells": {"Hg 5d": {"electrons_per_atom": 10.0, "centre_eV": -5.56, "lower_mark_eV": -5.7, "upper_mark_eV": -4.1}, "S 3p": {"electrons_per_atom": 5.4, "centre_eV": -1.56, "lower_mark_eV": -3.6, "upper_mark_eV": -0.4}}, "shares_within_0.3_eV_of_the_valence_band_top_percent": {"S 3p": 91, "Hg 5d": 6, "the rest": 3}, "shares_within_0.3_eV_of_the_conduction_band_bottom_percent": {"S 3p": 21, "the rest": 79}, "shares_of_the_highest_filled_state_percent": {"S 3p": 92, "Hg 5d": 6, "the rest": 2}, "shares_of_the_lowest_empty_state_percent": {"S 3p": 16, "the rest": 84}}, "structure": {"cell": {"a": 8.113, "b": 7.028, "c": 6.586}, "sites": [["Mg", "2a", 0, 0.1688, 0], ["Mg", "4b", 0.2501, 0.6664, 0.0005], ["Hg", "2a", 0, 0.8333, 0.4975], ["S", "2a", 0, 0.1788, 0.6276], ["S", "2a", 0, 0.8354, 0.1065], ["S", "4b", 0.2414, 0.3391, 0.1281]], "relaxed_in": "r²SCAN", "starting_structure": "a calculated one from the Alexandria database"}, "ground_state": {"method": "r²SCAN", "program": "our DFT code", "energy_above_hull_meV_per_atom": 29, "magnetic_order": "none"}, "notes_on_the_results": {"notes": ["The rest of the states lies in shells that aren't named, such as most elements' outer s, or in no orbital, as between the atoms. At the conduction-band bottom it is so large that the named shells are a poor description. Most metals' empty p shells aren't projected on, so their neighbours' counts and shares take in part of that weight."]}, "run_times": {"this_property": ["Our DFT code, r²SCAN single point with density of states (16 atoms, 48 k-points, 504-point k-mesh for the density of states): 22 s on 16 vCPUs (AMD EPYC)."]}}